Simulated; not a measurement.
{"formula": "Sr2RhPt3Zn4", "space_group": "P-4m2", "property": "orbital make-up of the electronic states", "method": {"name": "r²SCAN, with Löwdin's projections of the states", "program": "our DFT code", "known_error": "In our tests on 61 crystals, our DFT code and VASP agreed within 0.05 eV on a centre and 1 point on a share nine times in ten, but another choice of orbitals often changes a share by 10 to 60% of itself, and typically moves a centre by 0.1 eV, or by 0.3 for an early metal's d and 0.7 for a metal's p."}, "notes": ["Our DFT code projects the states on free atoms' orbitals, made orthogonal by Löwdin's method, and our own script averages over energy, so counts and shares are approximate.", "A shell's centre is the mean energy of the middle 80% of its filled states, over all its element's atoms, and its marks are the means around their 10% and 90% points. Its count includes its share of the bonds, so a formally empty shell has one too.", "In our tests against measurement (in arXiv:1505.05245 and arXiv:2007.11150), r²SCAN put the d states of Zn and Cd 1.6 to 3.2 eV too high.", "Energies are from the Fermi level, and states are counted down to −12 eV, or −17 for Zn 3d. A shell may have gaps between its marks, so its centre is a mean and needn't be a level. Weight in a distant band can pull a mark far out, and the centre too.", "Densities of states are of both spins, and are converged to about 5%, except beside narrow peaks and in dips. Those at the Fermi level are averaged over about 0.1 eV, so beside a steep edge they take in its tail.", "The empty d shell of Sr is projected on for the shares, and not for the counts.", "The d shell of Sr is wide enough to take in part of the neighbours' states, so its weight at the Fermi level can be too high.", "These states are calculated without spin–orbit coupling, which would split Pt 5d."], "caution": "Some of these results are doubtful; see the notes after them.", "structure": {"cell": {"a": 4.304, "c": 10.404}, "sites": [["Sr", "2g", 0, 0.5, 0.2402], ["Rh", "1a", 0, 0, 0], ["Pt", "1b", 0.5, 0.5, 0], ["Pt", "2g", 0, 0.5, 0.631], ["Zn", "1c", 0.5, 0.5, 0.5], ["Zn", "1d", 0, 0, 0.5], ["Zn", "2g", 0, 0.5, 0.8737]], "relaxed_in": "r²SCAN", "starting_structure": "a calculated one from the Alexandria database"}, "values": {"filled_shells": {"Rh 4d": {"electrons_per_atom": 8.8, "centre_eV": -1.64, "lower_mark_eV": -3.9, "upper_mark_eV": -0.7}, "Pt 5d": {"electrons_per_atom": 9.4, "centre_eV": -2.97, "lower_mark_eV": -4.8, "upper_mark_eV": -1.8}, "Zn 3d": {"electrons_per_atom": 10.0, "centre_eV": -7.08, "lower_mark_eV": -7.4, "upper_mark_eV": -6.5}}, "states_at_the_fermi_level_per_eV_per_atom": 0.29, "mean_states_per_eV_per_atom_in_ranges_from_the_fermi_level": {"−1.5 to 0 eV": 0.62, "−0.3 to 0 eV": 0.29, "0 to 0.3 eV": 0.27, "0 to 1.5 eV": 0.37}, "shares_at_the_fermi_level_percent": {"Rh 4d": 17, "Sr 4d": 15, "Pt 5d": 15, "Zn 3d": 1, "the rest": 52}, "states_at_the_fermi_level_per_eV_per_atom_of_its_element": {"Sr 4d": 0.22, "Rh 4d": 0.51, "Pt 5d": 0.15, "Zn 3d": 0.008}}, "ground_state": {"method": "r²SCAN", "program": "our DFT code", "energy_above_hull_meV_per_atom": 22, "magnetic_order": "none"}, "notes_on_the_results": {"notes": ["Within 1.5 eV of the Fermi level the density of states, per eV and atom and averaged over about 0.1 eV, is highest (1.03) at the lower end of that range. Within 1.5 eV of the Fermi level it is lowest (0.27) at +0.30 eV.", "The rest of the states lies in shells that aren't named, such as most elements' outer s, or in no orbital, as between the atoms. At the Fermi level it is so large that the named shells are a poor description. Most metals' empty p shells aren't projected on, so their neighbours' counts and shares take in part of that weight."]}, "run_times": {"this_property": ["Our DFT code, r²SCAN single point with density of states, 2 runs (10 atoms, 256 k-points, 1,575-point k-mesh for the density of states): 29 to 30 s each on 16 vCPUs (AMD EPYC).", "Of these, the runs added for the analysis of the shells (methods run: r²SCAN) used 7.7 vCPU-minutes.", "Of these, the runs added for the analysis of the Fermi level (methods run: r²SCAN) used 8.0 vCPU-minutes.", "A calculation may also rest on runs that weren't added for it."]}}